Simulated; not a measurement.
{"formula": "TaNi2Te2", "space_group": "Pnma", "property": "vacancy", "of": {"defect": "Ta vacancy", "ends_as": "Ni on Ta's site beside a vacancy of Ni", "charge": 0}, "method": {"name": "r²SCAN+rVV10 supercell, relaxed in a fixed cell", "program": "dft", "known_error": "In 25 pure metals the vacancy's energy was 0.3 eV from the measured one on average and up to 1.1 eV off; no alloy or metallic compound was checked, and of magnetic compounds only two oxides, whose O vacancies were 0.3 and 0.9 eV too high."}, "notes": ["It is in a supercell of 80 atoms that repeats every 9.6 Å.", "In the compound the chemical potential of Ta is at most its element's, and wherever it is lower, the vacancy costs less by as much.", "The values leave out spin–orbit coupling."], "structure": {"cell": {"a": 6.403, "b": 3.565, "c": 17.32}, "sites": [["Ni", "4c", 0.0997, 0.25, 0.1851], ["Ni", "4c", 0.2098, 0.25, 0.3166], ["Ta", "4c", 0.0963, 0.25, 0.7239], ["Te", "4c", 0.0928, 0.25, 0.8917], ["Te", "4c", 0.4034, 0.25, 0.0938]], "relaxed_in": "r²SCAN+rVV10", "starting_structure": "a measured one from the Crystallography Open Database"}, "values": {"formation_energy_with_its_atom_put_in_its_element_eV": 3.26, "the_same_with_no_atom_moved_eV": 3.72, "element_as": "bcc Ta (space group Im-3m)", "change_of_net_moment_muB": 0.0}, "ground_state": {"method": "r²SCAN+rVV10", "program": "dft", "energy_above_hull_meV_per_atom": 3, "magnetic_order": "none"}, "notes_on_the_results": {"notes": ["Relaxing moves the nearest atoms: 8 Ni by between 2.63 Å inwards and 0.03 Å outwards; 3 Te by 0.14 to 0.29 Å inwards. One Ni atom moves into the empty site and leaves its own, so the defect is an antisite beside a vacancy of Ni. The distances that shorten by 0.4 Å or more, to under 3.6 Å, are 1 Ni–Te from 4.03 to 2.65 Å, 1 Ni–Te from 5.38 to 2.69 Å, 1 Ni–Ni from 5.29 to 2.70 Å, 2 Ni–Ni from 4.32 to 2.73 Å, 1 Ni–Ni from 3.91 to 2.72 Å, 1 Ni–Ni from 3.57 to 2.73 Å and 2 more, which may include new bonds.", "A learned potential (PET-OMat) gave DFT its first guess. It also pushed the atoms around this vacancy to look for other minima, and the lowest that it reached in that way led DFT to the form that counts. Such a search can miss a still lower one. Also relaxed: the same site from its first guess, 0.27 eV higher (its largest move is Te's 0.23 Å). That comparison is only on the relaxation's coarser k-points."]}, "run_times": {"this_property": ["The learned potential PET-OMat, relaxations of a supercell with a vacancy (79 atoms, 1 defect position): 54 s on 16 vCPUs (AMD EPYC).", "r²SCAN+rVV10 relaxation in a fixed cell, 3 runs (16 k-points, 6 steps): from 1.9 min (79 atoms) to 3.3 min (80 atoms) on 16 vCPUs (AMD EPYC), summing to 8.1 min.", "r²SCAN+rVV10 single point, 7 runs: from 31 s (20 atoms, 384 k-points) to 7.3 min (79 atoms, 96 k-points) on 16 vCPUs (AMD EPYC), summing to 23 min.", "r²SCAN+rVV10 single point (20 atoms, 64 k-points): 29 s on 4 vCPUs (AMD EPYC).", "Together these used 8.6 vCPU-hours.", "Its runs, timed or not, include those on the perfect crystal, but not any shared ones behind its element's energy."]}}